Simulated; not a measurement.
{"formula": "Ag2GaAlTe4", "space_group": "I-4", "property": "point defect", "of": {"defect": "Ga vacancy"}, "method": {"name": "r²SCAN+rVV10 supercell at one k-point, searched from several starting structures in PBEsol, corrected for its size, and set against HSE06's band edges", "program": "VASP 6.6.1, with our DFT code for the band edges and the permittivity, and pydefect 0.10.1 for the correction", "known_error": "This sort of defect wasn't checked systematically, but donors' levels deeper than 0.1 eV were 0.4 eV from measured ones on average, and anion vacancies' 0.6 eV; formation energies were 0.5 eV off for Schottky and Frenkel pairs, nearly all in halides, and a like calculation of neutral oxygen vacancies was 0.8 eV off."}, "notes": ["Charges from +3 to −3 were calculated, in a supercell of 48 atoms whose images lie 11.7 Å apart. There, at one mean-value k-point, away from Γ, VASP relaxed 37 defect structures with PBEsol, and then, with r²SCAN+rVV10, the best at each charge that the defect held. A relaxation stops, often at its first step in the second functional, once it is predicted to gain under 4 meV more in the first or 8 meV in the second, and that gain is counted. One that runs out of steps may have up to 50 meV left. The size correction (after Kumagai and Oba) uses a static permittivity of 10.6 to 10.8 by axis.", "At a charge of −1 or above, the vacancy's holes can bond the anions around it in many ways. So further starting structures brought those anions together, or moved one towards the empty site. The most promising new structures, if any, were also relaxed in r²SCAN+rVV10, and count where it finds them clearly lower. A still lower one isn't ruled out.", "The remaining notes are on the crystal's structure and ground state.", "r²SCAN+rVV10 puts Cu's and Ag's filled d levels too high, so such a compound's gap is typically 0.6 to 1.1 eV too narrow, and can close.", "With spin–orbit coupling a gap in r²SCAN+rVV10 is usually too narrow, so it needn't be nearer the real one than the gap without."], "caution": "Some of these results are doubtful; see the notes after them.", "structure": {"cell": {"a": 6.339, "c": 12.021}, "sites": [["Ag", "2a", 0, 0, 0], ["Ag", "2c", 0, 0.5, 0.25], ["Ga", "2b", 0, 0, 0.5], ["Al", "2d", 0, 0.5, 0.75], ["Te", "8g", 0.2305, 0.25, 0.6254]], "relaxed_in": "r²SCAN+rVV10", "starting_structure": "a calculated one from the Open Quantum Materials Database"}, "values": {"host_band_gap_eV": 1.64, "stable_charges": [0, -1, -2, -3], "further_charges_may_be_stable": true, "transition_levels": [{"charges": "0/-1", "above_valence_band_eV": null, "below_conduction_band_eV": null}, {"charges": "-1/-2", "above_valence_band_eV": null, "below_conduction_band_eV": null}, {"charges": "-2/-3", "above_valence_band_eV": 1.13, "below_conduction_band_eV": 0.51}], "formation_energy_with_fermi_level_at_valence_band_top_eV": {"+3": 2.51, "+2": 2.32, "+1": 2.29, "0": 1.79, "-1": null, "-2": 2.75, "-3": 3.88}, "formation_energy_with_fermi_level_in_mid_gap_eV": 1.11, "growth_for_these_energies": {"favours_the_defect": "most", "chemical_potentials_from_elements_at_0_K_eV": {"Ga": -1.08}, "in_equilibrium_with": ["elemental Te", "solid AgGaTe₂ from the Materials Project", "solid Ag₂Te from the Materials Project"]}, "opposite_growth": {"chemical_potentials_from_elements_at_0_K_eV": {"Ga": -0.46}, "in_equilibrium_with": ["elemental Ag", "solid AgGaTe₂ from the Materials Project", "solid GaTe from the Materials Project"], "adds_to_formation_energy_eV": 0.62}, "unpaired_electrons": {"0": 1, "-1": 0, "-2": 1, "-3": 0}}, "ground_state": {"method": "r²SCAN+rVV10", "program": "our DFT code", "energy_above_hull_meV_per_atom": 1, "magnetic_order": "none"}, "notes_on_the_results": {"notes": ["Aligned by the mean electrostatic potential, HSE06's valence-band top lies 0.29 eV below r²SCAN+rVV10's, and its conduction-band bottom 0.18 eV above r²SCAN+rVV10's, whose gap is 1.18 eV with the supercell's settings. These values leave out spin–orbit coupling, which narrows the ground state's gap by 0.17 eV. Unless it is said below, a deep level stays put while those edges move, so its depth changes by that edge's shift.", "It isn't clear whether one of its orbitals shifts with a band edge from r²SCAN to HSE06, which leaves its level (−1/−2) unsettled.", "At a charge of −3, its 4 nearest Te (at first 2.63 Å away) move about 0.2 Å inwards. At a charge of −2, with one unpaired electron and 40% of the atoms' spin on two Te, its 4 nearest Te (at first 2.63 Å away) move about 0.2 Å inwards. At a charge of −1, its 4 nearest Te (at first 2.63 Å away) move about 0.2 Å inwards. At a charge of 0, with one unpaired electron and 48% of the atoms' spin on two Te, its 4 nearest Te (at first 2.63 Å away) move by 0.1 to 0.7 Å inwards, and two Te have formed a bond of 2.92 Å.", "At a charge of +3 it or the atoms near it can rearrange, but the best such structure that was found misses being stable by 0.72 eV where it comes nearest: one Te atom nearby moves 2.5 Å, into the empty site, and then has 3 Te at 2.84 Å.", "At a charge of −1 the defect can capture an electron from the conduction-band bottom, which frees 0.98 eV. Its luminescence isn't settled, since its level (−1/−2) turns on whether one of its orbitals moves with a band edge, which is in doubt, so these numbers are only for information. The atoms then move, by 1.7 amu^½ Å in mass-weighted distance, and give 0.07 eV to phonons, so the emission peaks at 0.91 eV. Of that relaxation, 0.04 eV is the correction for the cell's size, mostly for the ions' polarisation beyond it. The motion and its forces are only those within the cell. They relax too little within the cell for the phonons' energy to be told from noise, but by a classical estimate the band is 0.14 eV wide at half its height at 300 K. As it came, that energy is 21 meV, for a Huang–Rhys factor of 3.1, which is only for information. The two states' parabolas cross 3.2 eV up, which is the classical barrier to capture without light. Any error in HSE06's gap passes into these energies.", "With the Fermi level at the conduction-band bottom, Ag on Ga's site and a distant vacancy of Ag together cost 0.9 eV less, so there this vacancy may turn into such a pair.", "These numbers aren't settled, and are only for information. With the Fermi level at the valence-band top, the formation energy came out at 2.08 eV at a charge of −1. Counted from the valence-band top, the runs put the level (0/−1) at 0.30 eV and the level (−1/−2) at 0.67 eV.", "With the Fermi level less than 0.35 eV below the conduction-band bottom its energy is below zero, so it would form until it had pushed the Fermi level back.", "At a charge of +1, where it isn't stable, the last carriers may be the band's own, which only so small a cell holds near the defect. The size correction reaches 1.8 eV, so the energy at a charge of −3 is less sure. Only the nearest neighbours are listed, so longer bonds may be left out."]}, "run_times": {"this_property": ["Our DFT code, r²SCAN single point, 2 runs (8 atoms): 11 s (36 k-points) and 14 s (144 k-points) on 4 vCPUs.", "Our DFT code, r²SCAN single point with band energies, 3 runs (8 atoms): from 9 s (75 k-points, bands at 4 k-points) to 19 s (36 k-points, bands at 62 k-points) on 4 vCPUs (AMD EPYC), summing to 39 s.", "Our DFT code, HSE06 single point with band energies (8 atoms, 75 k-points, bands at 4 k-points): 2.1 min on 16 vCPUs (AMD EPYC).", "Our DFT code, r²SCAN DFPT Γ-point phonons, permittivity and Born charges with their ground state (8 atoms, 5×5×5 k-mesh, 7×7×7 k-mesh for the density and further k-points of its own for the field's response): 86 s on 16 vCPUs (AMD EPYC).", "pydefect, finite-size charge corrections, 47 runs: 2 to 5 s each on 4 vCPUs, summing to 1.7 min.", "Its runs, timed or not, include those on the perfect crystal, and any on an element, but not those behind its hull of competing phases."]}}